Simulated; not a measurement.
{"series": "Hf(N(CH3)2)4* + H* → Hf(N(CH3)2)3* + HN(CH3)2*, on the clean faces of conductors", "what_changes": "the face", "about": "These values are gathered from the members' own records, and the series may have further members that aren't given here. A pair of members is compared in the methods that have both. The methods disagree on it if two put it in opposite orders, each by more than any stated margin, and it's otherwise too close to tell if one is within that margin. Signs are counted likewise. A percentage is null where the mean size is within the margin. Agreement between methods doesn't show that they're right.", "quantities": [{"quantity": "the reaction's energy, in eV", "methods_and_checks": ["Plane-wave PAW DFT. rev-vdW-DF2 made the structures and vibrations, from starts that learned potentials proposed, and r²SCAN+rVV10, optB88-vdW and RPBE are single points on those structures. optB88-vdW is close kin to rev-vdW-DF2, so their agreement shows little, and RPBE has no dispersion, so it binds large fragments too weakly. A star marks what is adsorbed. Each fragment is alone in its cell on a clean face, where a film that grows is crowded and rough. Energies are electronic, with no zero-point energy unless they say so. Against 9 binding energies of H, O and small molecules on Ru, Rh and Ir, derived from measurements, the mean absolute error was 0.33 eV (29% of the mean size) in rev-vdW-DF2, 0.49 (43%) in r²SCAN+rVV10, 0.33 (29%) in optB88-vdW and 0.29 (25%) in RPBE. In rev-vdW-DF2, all of them were too strong. RPBE's error is mostly that of NH₃ and two alkanes, which it binds too weakly or not at all. In rev-vdW-DF2, 7 differences between them of over 0.2 eV (0.61 on average) were 25% off, and 100% had the right sign. So rev-vdW-DF2 missed our pass mark (0.2 eV and 25%, with differences under 50% off and 85% right in sign). Trends between faces are barely tested. No measured case had a halogen, a precursor or a large ligand, or was on Mo or a compound. In all 26 whole reactions that were checked against tabulated enthalpies (of metal halides, carbonyls and RuO₄), all four methods put the way from the gaseous precursor to the film too far uphill, by a mean 1.6 to 1.9 eV a molecule (47% to 57% of the mean size). Their spread doesn't show this error, and how it's shared among the steps is unknown."], "members": [{"member": "HfN(100)", "rev-vdW-DF2": 0.29, "r²SCAN+rVV10": 0.42, "optB88-vdW": 0.4, "RPBE": -0.02}, {"member": "HfSi(210)", "rev-vdW-DF2": -0.87, "r²SCAN+rVV10": -0.91, "optB88-vdW": -0.85, "RPBE": -1.49}], "agreement": {"margin": 0.05, "all methods but RPBE": {"on_each_member's_sign": {"agree": 2, "disagree": 0}, "on_each_pair's_order": {"agree": 1, "disagree": 0}}, "all methods": {"on_each_member's_sign": {"agree": 1, "disagree": 0, "too_close_to_tell": 1}, "on_each_pair's_order": {"agree": 1, "disagree": 0}}, "r²SCAN+rVV10 against rev-vdW-DF2": {"on_each_member's_sign": {"agree": 2, "disagree": 0}, "on_each_pair's_order": {"agree": 1, "disagree": 0}, "mean_difference": 0.045, "mean_absolute_difference_as_percent_of_the_mean_size": 14.7, "mean_absolute_difference_in_changes_between_members_as_percent_of_their_mean_size": 14.7}, "optB88-vdW against rev-vdW-DF2": {"on_each_member's_sign": {"agree": 2, "disagree": 0}, "on_each_pair's_order": {"agree": 1, "disagree": 0}, "mean_difference": 0.065, "mean_absolute_difference_as_percent_of_the_mean_size": 11.2, "mean_absolute_difference_in_changes_between_members_as_percent_of_their_mean_size": 7.8}, "RPBE against rev-vdW-DF2": {"on_each_member's_sign": {"agree": 1, "disagree": 0, "too_close_to_tell": 1}, "on_each_pair's_order": {"agree": 1, "disagree": 0}, "mean_difference": -0.465, "mean_absolute_difference_as_percent_of_the_mean_size": 80.2, "mean_absolute_difference_in_changes_between_members_as_percent_of_their_mean_size": 26.7}}}, {"quantity": "the barrier, as the rise from the reactants to the highest of them, the top and the products, in eV", "methods_and_checks": ["Plane-wave PAW DFT. rev-vdW-DF2 made the structures and vibrations, from starts that learned potentials proposed, and r²SCAN+rVV10, optB88-vdW and RPBE are single points on those structures. optB88-vdW is close kin to rev-vdW-DF2, so their agreement shows little, and RPBE has no dispersion, so it binds large fragments too weakly. A star marks what is adsorbed. Each fragment is alone in its cell on a clean face, where a film that grows is crowded and rough. Energies are electronic, with no zero-point energy unless they say so. Against 15 barriers of small molecules on Ru, Rh, Ir and NiAl, derived from measurements (three are those of functionals that match molecular beams, one of them RPBE), the mean absolute error was 0.41 eV (46% of the mean size) in rev-vdW-DF2, 0.50 (55%) in r²SCAN+rVV10, 0.35 (39%) in optB88-vdW and 0.16 (18%) in RPBE. On average rev-vdW-DF2 put the 7 from the gas 0.56 eV (77%) too low, the 5 splittings on the surface 0.29 eV (31%) too low and the 3 recombinations 0.28 eV (22%) too high. In rev-vdW-DF2, 29 differences between them of over 0.2 eV (0.87 on average) were 58% off, and 86% had the right sign. So rev-vdW-DF2 missed our pass mark (0.2 eV and 25%, with differences under 50% off and 85% right in sign). RPBE met it. Trends between faces are barely tested. No measured case had a halogen, a precursor or a large ligand, or was on Mo or a silicide. In all 26 whole reactions that were checked against tabulated enthalpies (of metal halides, carbonyls and RuO₄), all four methods put the way from the gaseous precursor to the film too far uphill, by a mean 1.6 to 1.9 eV a molecule (47% to 57% of the mean size). Their spread doesn't show this error, and how it's shared among the steps is unknown."], "members": [{"member": "HfN(100)", "note": "The minimum just before the top, with the reactants side by side, lies 0.77 eV below them apart, so the barrier from there is that much higher.", "rev-vdW-DF2": 1.6, "r²SCAN+rVV10": 1.75, "optB88-vdW": 1.76, "RPBE": 1.73}, {"member": "HfSi(210)", "rev-vdW-DF2": 1.03, "r²SCAN+rVV10": 1.09, "optB88-vdW": 1.07, "RPBE": 0.96}], "agreement": {"margin": 0.05, "all methods but RPBE": {"on_each_member's_sign": {"agree": 2, "disagree": 0}, "on_each_pair's_order": {"agree": 1, "disagree": 0}}, "all methods": {"on_each_member's_sign": {"agree": 2, "disagree": 0}, "on_each_pair's_order": {"agree": 1, "disagree": 0}}, "r²SCAN+rVV10 against rev-vdW-DF2": {"on_each_member's_sign": {"agree": 2, "disagree": 0}, "on_each_pair's_order": {"agree": 1, "disagree": 0}, "mean_difference": 0.105, "mean_absolute_difference_as_percent_of_the_mean_size": 8.0, "mean_absolute_difference_in_changes_between_members_as_percent_of_their_mean_size": 15.8}, "optB88-vdW against rev-vdW-DF2": {"on_each_member's_sign": {"agree": 2, "disagree": 0}, "on_each_pair's_order": {"agree": 1, "disagree": 0}, "mean_difference": 0.1, "mean_absolute_difference_as_percent_of_the_mean_size": 7.6, "mean_absolute_difference_in_changes_between_members_as_percent_of_their_mean_size": 21.1}, "RPBE against rev-vdW-DF2": {"on_each_member's_sign": {"agree": 2, "disagree": 0}, "on_each_pair's_order": {"agree": 1, "disagree": 0}, "mean_difference": 0.03, "mean_absolute_difference_as_percent_of_the_mean_size": 7.6, "mean_absolute_difference_in_changes_between_members_as_percent_of_their_mean_size": 35.1}}}]}